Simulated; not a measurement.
{"formula": "KMg2(HPO4)(PO4)·15H2O", "space_group": "P1", "property": "electric field gradients and quadrupole couplings", "method": {"name": "r²SCAN+rVV10", "program": "dft", "known_error": "In our tests on 74 crystals, 83 quadrupole couplings of various elements lay typically 10% from the measured ones, and within 25% four times in five, though small ones can be far off."}, "notes": ["The gradients are for atoms at rest. Vzz is the tensor's principal value of largest size. A coupling is the size of eQVzz/h, for the isotope's tabulated quadrupole moment Q (Stone, IAEA, INDC(NDS)-0833, 2021). A site's number counts its element's sites in the structure's order.", "Our tests had no ²H. Where water or a CH₃, NH₃ or NH₄ group turns, a measured coupling is an average, and can be far smaller.", "The remaining notes are on the crystal's structure and ground state.", "The gap in r²SCAN+rVV10 is typically 20 to 30% too narrow, by our tests."], "caution": "Some of these results are doubtful; see the notes after them.", "structure": {"cell": {"a": 6.243, "b": 6.349, "c": 12.58, "alpha": 84.2, "beta": 85.55, "gamma": 86.12}, "sites": [["K", "1a", -0.0458, 0.0041, 0.006], ["Mg", "1a", 0.4819, 0.9363, 0.3621], ["Mg", "1a", 0.9957, 0.476, 0.7582], ["H", "1a", 0.0305, 0.4912, 0.5411], ["H", "1a", 0.0961, 0.9812, 0.4869], ["H", "1a", 0.0552, 0.3351, 0.3454], ["H", "1a", 0.2404, 0.7298, 0.8375], ["H", "1a", 0.1154, 0.6377, 0.1769], ["H", "1a", 0.1426, 0.7551, 0.449], ["H", "1a", 0.1528, 0.4752, 0.9462], ["H", "1a", 0.2619, 0.8273, 0.7199], ["H", "1a", 0.2433, 0.1345, 0.2367], ["H", "1a", 0.3825, 0.2699, 0.7664], ["H", "1a", 0.3832, 0.3952, 0.6491], ["H", "1a", 0.375, 0.9917, 0.15], ["H", "1a", 0.4634, 0.0666, 0.9414], ["H", "1a", 0.4824, 0.315, 0.9161], ["H", "1a", 0.4456, 0.5818, 0.2592], ["H", "1a", 0.4929, 0.7452, 0.5873], ["H", "1a", 0.5966, 0.6057, 0.851], ["H", "1a", 0.6317, 0.7089, 0.7319], ["H", "1a", 0.6173, 0.9455, 0.607], ["H", "1a", 0.6092, 0.214, 0.1741], ["H", "1a", 0.7431, 0.1507, 0.8112], ["H", "1a", 0.7491, 0.1665, 0.4942], ["H", "1a", 0.728, 0.3944, 0.107], ["H", "1a", 0.7838, 0.5366, 0.5741], ["H", "1a", 0.8576, 0.1898, 0.5998], ["H", "1a", 0.8646, 0.7931, 0.3012], ["H", "1a", 0.8827, 0.0108, 0.3455], ["H", "1a", 0.8716, 0.6625, 0.1436], ["H", "1a", 0.898, 0.5094, 0.9621], ["H", "1a", 0.9635, 0.0303, 0.7692], ["H", "1a", 0.9151, 0.2862, 0.2476], ["P", "1a", 0.4238, 0.4376, 0.4317], ["P", "1a", 0.4628, 0.672, 0.0437], ["O", "1a", 0.0203, 0.2286, 0.2986], ["O", "1a", 0.0156, 0.427, 0.9243], ["O", "1a", 0.1539, 0.7763, 0.7762], ["O", "1a", 0.1783, 0.4506, 0.4397], ["O", "1a", 0.2096, 0.8869, 0.456], ["O", "1a", 0.2916, 0.3445, 0.7126], ["O", "1a", 0.3818, 0.0526, 0.2203], ["O", "1a", 0.3711, 0.5568, 0.1487], ["O", "1a", 0.3828, 0.908, 0.0359], ["O", "1a", 0.3865, 0.5745, 0.945], ["O", "1a", 0.5132, 0.1798, 0.8842], ["O", "1a", 0.5053, 0.851, 0.6385], ["O", "1a", 0.492, 0.6101, 0.3333], ["O", "1a", 0.5229, 0.2211, 0.4077], ["O", "1a", 0.5161, 0.513, 0.5293], ["O", "1a", 0.7049, 0.622, 0.7901], ["O", "1a", 0.7116, 0.6477, 0.0369], ["O", "1a", 0.752, 0.2522, 0.1438], ["O", "1a", 0.7997, 0.8827, 0.3572], ["O", "1a", 0.8363, 0.0893, 0.5489], ["O", "1a", 0.883, 0.1672, 0.769], ["O", "1a", 0.9263, 0.5272, 0.6024], ["O", "1a", 0.9723, 0.7118, 0.1902]], "relaxed_in": "r²SCAN+rVV10", "starting_structure": "a calculated one from the Alexandria database"}, "values": {"sites": {"K": {"Vzz_1e21_V_per_m2": 1.38, "asymmetry": 0.7, "isotope": "39K", "quadrupole_coupling_size_MHz": 2.01, "highest_NQR_line_MHz": 1.09}, "Mg1": {"Vzz_1e21_V_per_m2": 1.37, "asymmetry": 0.89, "Vzz_axis": "at 13° to its shortest bond (to O)", "isotope": "25Mg", "quadrupole_coupling_size_MHz": 6.59, "highest_NQR_line_MHz": 1.78}, "Mg2": {"Vzz_1e21_V_per_m2": 1.56, "asymmetry": 0.37, "Vzz_axis": "towards a neighbouring O", "isotope": "25Mg", "quadrupole_coupling_size_MHz": 7.48, "highest_NQR_line_MHz": 2.19}, "H1": {"Vzz_1e21_V_per_m2": 2.51, "asymmetry": 0.16, "isotope": "2H", "quadrupole_coupling_size_MHz": 0.173, "highest_NQR_line_MHz": 0.137}, "H2": {"Vzz_1e21_V_per_m2": 3.47, "asymmetry": 0.12, "isotope": "2H", "quadrupole_coupling_size_MHz": 0.24, "highest_NQR_line_MHz": 0.187}, "H3": {"Vzz_1e21_V_per_m2": 3.19, "asymmetry": 0.09, "isotope": "2H", "quadrupole_coupling_size_MHz": 0.22, "highest_NQR_line_MHz": 0.17}, "H4": {"Vzz_1e21_V_per_m2": 3.26, "asymmetry": 0.12, "isotope": "2H", "quadrupole_coupling_size_MHz": 0.225, "highest_NQR_line_MHz": 0.176}, "H5": {"Vzz_1e21_V_per_m2": 2.96, "asymmetry": 0.13, "isotope": "2H", "quadrupole_coupling_size_MHz": 0.205, "highest_NQR_line_MHz": 0.16}, "H6": {"Vzz_1e21_V_per_m2": 3.67, "asymmetry": 0.14, "isotope": "2H", "quadrupole_coupling_size_MHz": 0.254, "highest_NQR_line_MHz": 0.199}, "H7": {"Vzz_1e21_V_per_m2": 2.78, "asymmetry": 0.13, "isotope": "2H", "quadrupole_coupling_size_MHz": 0.192, "highest_NQR_line_MHz": 0.15}, "H8": {"Vzz_1e21_V_per_m2": 3.26, "asymmetry": 0.11, "isotope": "2H", "quadrupole_coupling_size_MHz": 0.226, "highest_NQR_line_MHz": 0.175}, "H9": {"Vzz_1e21_V_per_m2": 2.79, "asymmetry": 0.17, "isotope": "2H", "quadrupole_coupling_size_MHz": 0.193, "highest_NQR_line_MHz": 0.153}, "H10": {"Vzz_1e21_V_per_m2": 3.37, "asymmetry": 0.13, "isotope": "2H", "quadrupole_coupling_size_MHz": 0.233, "highest_NQR_line_MHz": 0.182}, "H11": {"Vzz_1e21_V_per_m2": 3.21, "asymmetry": 0.14, "isotope": "2H", "quadrupole_coupling_size_MHz": 0.222, "highest_NQR_line_MHz": 0.174}, "H12": {"Vzz_1e21_V_per_m2": 2.49, "asymmetry": 0.15, "isotope": "2H", "quadrupole_coupling_size_MHz": 0.172, "highest_NQR_line_MHz": 0.135}, "H13": {"Vzz_1e21_V_per_m2": 2.34, "asymmetry": 0.15, "isotope": "2H", "quadrupole_coupling_size_MHz": 0.162, "highest_NQR_line_MHz": 0.128}, "H14": {"Vzz_1e21_V_per_m2": 3.26, "asymmetry": 0.11, "isotope": "2H", "quadrupole_coupling_size_MHz": 0.225, "highest_NQR_line_MHz": 0.175}, "H15": {"Vzz_1e21_V_per_m2": 1.83, "asymmetry": 0.17, "isotope": "2H", "quadrupole_coupling_size_MHz": 0.127, "highest_NQR_line_MHz": 0.1}, "H16": {"Vzz_1e21_V_per_m2": 3.1, "asymmetry": 0.14, "isotope": "2H", "quadrupole_coupling_size_MHz": 0.214, "highest_NQR_line_MHz": 0.168}, "H17": {"Vzz_1e21_V_per_m2": 3.2, "asymmetry": 0.14, "isotope": "2H", "quadrupole_coupling_size_MHz": 0.221, "highest_NQR_line_MHz": 0.173}, "H18": {"Vzz_1e21_V_per_m2": 2.85, "asymmetry": 0.16, "isotope": "2H", "quadrupole_coupling_size_MHz": 0.197, "highest_NQR_line_MHz": 0.156}, "H19": {"Vzz_1e21_V_per_m2": 3.22, "asymmetry": 0.13, "isotope": "2H", "quadrupole_coupling_size_MHz": 0.222, "highest_NQR_line_MHz": 0.174}, "H20": {"Vzz_1e21_V_per_m2": 3.53, "asymmetry": 0.1, "isotope": "2H", "quadrupole_coupling_size_MHz": 0.244, "highest_NQR_line_MHz": 0.189}, "H21": {"Vzz_1e21_V_per_m2": 2.91, "asymmetry": 0.15, "isotope": "2H", "quadrupole_coupling_size_MHz": 0.201, "highest_NQR_line_MHz": 0.159}, "H22": {"Vzz_1e21_V_per_m2": 3.43, "asymmetry": 0.12, "isotope": "2H", "quadrupole_coupling_size_MHz": 0.237, "highest_NQR_line_MHz": 0.185}, "H23": {"Vzz_1e21_V_per_m2": 3.41, "asymmetry": 0.12, "isotope": "2H", "quadrupole_coupling_size_MHz": 0.236, "highest_NQR_line_MHz": 0.184}, "H24": {"Vzz_1e21_V_per_m2": 3.46, "asymmetry": 0.12, "isotope": "2H", "quadrupole_coupling_size_MHz": 0.239, "highest_NQR_line_MHz": 0.187}, "H25": {"Vzz_1e21_V_per_m2": 3.96, "asymmetry": 0.1, "isotope": "2H", "quadrupole_coupling_size_MHz": 0.273, "highest_NQR_line_MHz": 0.212}, "H26": {"Vzz_1e21_V_per_m2": 2.85, "asymmetry": 0.12, "isotope": "2H", "quadrupole_coupling_size_MHz": 0.197, "highest_NQR_line_MHz": 0.154}, "H27": {"Vzz_1e21_V_per_m2": 3.11, "asymmetry": 0.12, "isotope": "2H", "quadrupole_coupling_size_MHz": 0.215, "highest_NQR_line_MHz": 0.167}, "H28": {"Vzz_1e21_V_per_m2": 3.46, "asymmetry": 0.11, "isotope": "2H", "quadrupole_coupling_size_MHz": 0.239, "highest_NQR_line_MHz": 0.186}, "H29": {"Vzz_1e21_V_per_m2": 2.95, "asymmetry": 0.12, "isotope": "2H", "quadrupole_coupling_size_MHz": 0.204, "highest_NQR_line_MHz": 0.159}, "H30": {"Vzz_1e21_V_per_m2": 3.71, "asymmetry": 0.11, "isotope": "2H", "quadrupole_coupling_size_MHz": 0.256, "highest_NQR_line_MHz": 0.199}, "H31": {"Vzz_1e21_V_per_m2": 3.4, "asymmetry": 0.07, "isotope": "2H", "quadrupole_coupling_size_MHz": 0.235, "highest_NQR_line_MHz": 0.18}, "P1": {"Vzz_1e21_V_per_m2": 4.38, "asymmetry": 0.11}, "P2": {"Vzz_1e21_V_per_m2": 1.24, "asymmetry": 0.55}, "O1": {"Vzz_1e21_V_per_m2": -11.2, "asymmetry": 0.98, "isotope": "17O", "quadrupole_coupling_size_MHz": 6.93, "highest_NQR_line_MHz": 1.84}, "O2": {"Vzz_1e21_V_per_m2": -11.8, "asymmetry": 0.83, "isotope": "17O", "quadrupole_coupling_size_MHz": 7.27, "highest_NQR_line_MHz": 1.98}, "O3": {"Vzz_1e21_V_per_m2": -12.3, "asymmetry": 0.84, "isotope": "17O", "quadrupole_coupling_size_MHz": 7.63, "highest_NQR_line_MHz": 2.07}, "O4": {"Vzz_1e21_V_per_m2": 8.3, "asymmetry": 0.27, "isotope": "17O", "quadrupole_coupling_size_MHz": 5.14, "highest_NQR_line_MHz": 1.52}, "O5": {"Vzz_1e21_V_per_m2": -14.8, "asymmetry": 0.67, "isotope": "17O", "quadrupole_coupling_size_MHz": 9.13, "highest_NQR_line_MHz": 2.55}, "O6": {"Vzz_1e21_V_per_m2": -13.8, "asymmetry": 0.75, "isotope": "17O", "quadrupole_coupling_size_MHz": 8.55, "highest_NQR_line_MHz": 2.36}, "O7": {"Vzz_1e21_V_per_m2": -11.3, "asymmetry": 0.77, "isotope": "17O", "quadrupole_coupling_size_MHz": 7.01, "highest_NQR_line_MHz": 1.92}, "O8": {"Vzz_1e21_V_per_m2": 8.57, "asymmetry": 0.3, "isotope": "17O", "quadrupole_coupling_size_MHz": 5.3, "highest_NQR_line_MHz": 1.56}, "O9": {"Vzz_1e21_V_per_m2": 8.03, "asymmetry": 0.3, "isotope": "17O", "quadrupole_coupling_size_MHz": 4.97, "highest_NQR_line_MHz": 1.47}, "O10": {"Vzz_1e21_V_per_m2": 7.8, "asymmetry": 0.14, "isotope": "17O", "quadrupole_coupling_size_MHz": 4.83, "highest_NQR_line_MHz": 1.44}, "O11": {"Vzz_1e21_V_per_m2": -11.2, "asymmetry": 0.83, "isotope": "17O", "quadrupole_coupling_size_MHz": 6.95, "highest_NQR_line_MHz": 1.89}, "O12": {"Vzz_1e21_V_per_m2": -12.3, "asymmetry": 0.82, "isotope": "17O", "quadrupole_coupling_size_MHz": 7.63, "highest_NQR_line_MHz": 2.08}, "O13": {"Vzz_1e21_V_per_m2": -10.9, "asymmetry": 0.98, "isotope": "17O", "quadrupole_coupling_size_MHz": 6.73, "highest_NQR_line_MHz": 1.79}, "O14": {"Vzz_1e21_V_per_m2": 8.66, "asymmetry": 0.14, "isotope": "17O", "quadrupole_coupling_size_MHz": 5.36, "highest_NQR_line_MHz": 1.6}, "O15": {"Vzz_1e21_V_per_m2": 8.51, "asymmetry": 0.23, "isotope": "17O", "quadrupole_coupling_size_MHz": 5.27, "highest_NQR_line_MHz": 1.56}, "O16": {"Vzz_1e21_V_per_m2": -12.7, "asymmetry": 0.73, "isotope": "17O", "quadrupole_coupling_size_MHz": 7.83, "highest_NQR_line_MHz": 2.17}, "O17": {"Vzz_1e21_V_per_m2": 8.38, "asymmetry": 0.02, "isotope": "17O", "quadrupole_coupling_size_MHz": 5.19, "highest_NQR_line_MHz": 1.56}, "O18": {"Vzz_1e21_V_per_m2": -12.1, "asymmetry": 0.92, "isotope": "17O", "quadrupole_coupling_size_MHz": 7.5, "highest_NQR_line_MHz": 2.01}, "O19": {"Vzz_1e21_V_per_m2": -11.8, "asymmetry": 0.75, "isotope": "17O", "quadrupole_coupling_size_MHz": 7.28, "highest_NQR_line_MHz": 2.01}, "O20": {"Vzz_1e21_V_per_m2": -12.4, "asymmetry": 0.95, "isotope": "17O", "quadrupole_coupling_size_MHz": 7.66, "highest_NQR_line_MHz": 2.04}, "O21": {"Vzz_1e21_V_per_m2": -13.5, "asymmetry": 0.82, "isotope": "17O", "quadrupole_coupling_size_MHz": 8.35, "highest_NQR_line_MHz": 2.27}, "O22": {"Vzz_1e21_V_per_m2": -12.8, "asymmetry": 0.76, "isotope": "17O", "quadrupole_coupling_size_MHz": 7.91, "highest_NQR_line_MHz": 2.18}, "O23": {"Vzz_1e21_V_per_m2": -12.7, "asymmetry": 0.84, "isotope": "17O", "quadrupole_coupling_size_MHz": 7.85, "highest_NQR_line_MHz": 2.13}}}, "ground_state": {"method": "r²SCAN+rVV10", "program": "dft", "energy_above_hull_meV_per_atom": 24, "magnetic_order": "none"}, "notes_on_the_results": {"notes": ["Where the asymmetry is near 1, Vzz's sign and axis say little.", "The remaining notes are on the crystal's structure and ground state.", "The crystal's relaxation moved far from the starting structure."]}, "run_times": {"this_property": ["r²SCAN+rVV10 single point with electric field gradients (59 atoms, 96 k-points): 24 s on 16 vCPUs (AMD EPYC)."]}}